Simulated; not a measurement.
{"formula": "La2YIn3", "space_group": "P4/mmm", "property": "relaxed structure and formation energy", "method": {"name": "r²SCAN", "program": "dft", "known_error": "On alloys and other crystals with few anions or none in our tests, it missed measured formation enthalpies by 0.05 eV per atom and volumes by 1.5% on average. Its competing phases and elements may have used any of our builds. Put on one zero, their energies agreed within 0.13 meV per atom in nine of ten, but about one magnetic run in fifty ended in another state."}, "notes": ["DFT took every step of the relaxation. No distortion of lower symmetry was looked for, except any that an order of spins or orbitals brings, so the crystal may be unstable against one.", "The hull is built from a list of measured and predicted phases of these elements, in the same method. Most of those were relaxed by a learned potential and then loosely by DFT, which in a few left the potential's cell as it was.", "In our tests the cohesive energies of 22 transition metals missed by 0.4 eV per atom on average, and a compound carries its elements' errors in proportion.", "The states at the Fermi level are averaged over about 0.1 eV.", "A label such as In1 counts that element's sites, in the structure's order.", "The formation energy is relative to double hcp La, hcp Y (ferromagnetic in r²SCAN, unlike the real metal; the moments lower that metal by about 40 meV per Y atom) and tetragonal In."], "caution": "Some of these results are doubtful; see the notes after them.", "structure": {"cell": {"a": 3.871, "c": 11.782}, "sites": [["La", "2g", 0, 0, 0.326], ["Y", "1a", 0, 0, 0], ["In", "1d", 0.5, 0.5, 0.5], ["In", "2h", 0.5, 0.5, 0.1484]], "relaxed_in": "r²SCAN", "before_relaxation": {"source": "a calculated one from the Alexandria database", "space_group": "P4/mmm", "cell": {"a": 3.85, "c": 11.917}, "sites": [["La", "2g", 0, 0, 0.3265], ["Y", "1a", 0, 0, 0], ["In", "1d", 0.5, 0.5, 0.5], ["In", "2h", 0.5, 0.5, 0.1505]]}}, "values": {"formation_energy_eV_per_atom": -0.635, "energy_above_hull_meV_per_atom": 18, "cohesive_energy_eV_per_atom": 3.83, "band_gap_eV": 0.0, "states_at_fermi_level_per_eV_per_atom": 0.47, "unenhanced_sommerfeld_coefficient_mJ_per_K2_per_mol_of_atoms": 1.1, "density_g_per_cm3": 6.69, "volume_Å3_per_atom": 29.42, "magnetic_order": "none", "dimensions_of_bonding": 3, "is_polar": false, "nearest_neighbours_Å": {"Y–In": 3.25, "La–In": 3.42}, "neighbours": {"La": "8 In (4 at 3.42 and 4 at 3.45 Å), 1 Y at 3.84 Å and 4 La at 3.87 Å", "Y": "8 In at 3.25 Å and 2 La at 3.84 Å", "In1": "8 La at 3.42 Å", "In2": "4 Y at 3.25 Å, 4 La at 3.45 Å and 1 In at 3.50 Å"}, "shortest_distances_of_other_pairs_Å": {"Y–Y": 3.87}, "lowest_mixture_of_other_formulas": [{"formula": "La2Y3In4", "space_group": "P2_1/c", "share_of_atoms": 0.5, "formation_energy_eV_per_atom": -0.635, "structure_is_by_analogy": true}, {"formula": "LaIn", "space_group": "I4/mmm", "share_of_atoms": 0.278, "formation_energy_eV_per_atom": -0.66, "structure_is_from": "our own calculations"}, {"formula": "La3In5", "space_group": "Cmcm", "share_of_atoms": 0.222, "formation_energy_eV_per_atom": -0.686, "structure_is_by_analogy": true}], "energy_above_that_mixture_meV_per_atom": 18}, "notes_on_the_results": {"notes": ["Started from a learned potential's guess instead, DFT relaxes the crystal into another form, which isn't clearly lower.", "Another structure of this formula, one from Alexandria in space group P4/mmm too, with much the same sites, lies 7 meV per atom above the crystal.", "No lower state came from starting with parallel or opposed spins."]}, "run_times": {"relaxation_and_ground_state": ["The learned potential PET-MAD, first guess at the structure, which DFT may not use (6 atoms): 12 s on 4 vCPUs (AMD EPYC).", "r²SCAN single point, 25 runs: from 6 s (6 atoms, 196 k-points, light settings) to 39 s (12 atoms, 98 k-points, spin-polarised, light settings) on 4 vCPUs (AMD EPYC), summing to 6.6 min.", "r²SCAN single point, 2 runs (12 atoms, 128 k-points, spin-polarised, light settings): 12 to 15 s each on 16 vCPUs (AMD EPYC).", "r²SCAN relaxation (6 atoms, 256 k-points, spin-polarised, 5 steps): 21 s on 16 vCPUs (AMD EPYC).", "r²SCAN relaxation, 2 runs (6 atoms, 4 steps): 12 s (100 k-points) and 14 s (200 k-points) on 4 vCPUs (AMD EPYC).", "r²SCAN single point with band energies (6 atoms, 256 k-points, bands at 126 k-points): 15 s on 4 vCPUs (AMD EPYC).", "Together these used 43 vCPU-minutes."]}}